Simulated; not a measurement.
{"formula": "La5Sc", "space_group": "P-62m", "property": "relaxed structure and formation energy", "method": {"name": "r²SCAN", "program": "dft", "known_error": "On alloys and other crystals with few anions or none in our tests, it missed measured formation enthalpies by 0.05 eV per atom and volumes by 1.5% on average. Its competing phases and elements may have used any of our builds. Put on one zero, their energies agreed within 0.13 meV per atom in nine of ten, but about one magnetic run in fifty ended in another state."}, "notes": ["A learned potential took the relaxation's first steps, and DFT finished it. No distortion of lower symmetry was looked for, except any that an order of spins or orbitals brings, so the crystal may be unstable against one.", "The hull is built from a list of measured and predicted phases of these elements, in the same method. Most of those were relaxed by a learned potential and then loosely by DFT, which in a few left the potential's cell as it was.", "In our tests the cohesive energies of 22 transition metals missed by 0.4 eV per atom on average, and a compound carries its elements' errors in proportion.", "The states at the Fermi level are averaged over about 0.1 eV.", "A label such as La1 counts that element's sites, in the structure's order.", "The formation energy is relative to double hcp La and hcp Sc (ferromagnetic in r²SCAN, unlike the real metal; the moments lower that metal by about 40 meV per Sc atom)."], "caution": "Some of these results are doubtful; see the notes after them.", "values": {"formation_energy_eV_per_atom": 0.048, "energy_above_hull_meV_per_atom": 48, "cohesive_energy_eV_per_atom": 3.9, "band_gap_eV": 0.0, "states_at_fermi_level_per_eV_per_atom": 1.83, "unenhanced_sommerfeld_coefficient_mJ_per_K2_per_mol_of_atoms": 4.3, "density_g_per_cm3": 5.74, "volume_Å3_per_atom": 35.63, "magnetic_order": "antiferromagnetic", "kind_of_order_is_decided_in_this_method": true, "net_moment_μB_per_formula_unit": 0.0, "dimensions_of_bonding": 3, "is_polar": false, "nearest_neighbours_Å": {"La–La": 3.41, "La–Sc": 3.54}, "neighbours": {"La1": "9 La (6 at 3.71 and 3 at 3.74 Å) and 3 Sc at 3.74 Å [anticuboctahedron]", "La2": "10 La (2 at 3.41, 4 at 3.71 and 4 at 3.91 Å) and 2 Sc at 3.54 Å [anticuboctahedron]", "Sc": "12 La (6 at 3.54 and 6 at 3.74 Å) [anticuboctahedron]"}, "lowest_mixture_of_other_formulas": [{"formula": "La", "share_of_atoms": 0.833}, {"formula": "Sc", "share_of_atoms": 0.167}], "energy_above_that_mixture_meV_per_atom": 48}, "structure": {"cell": {"a": 6.473, "c": 5.892}, "sites": [["La", "2c", "1/3", "2/3", 0], ["La", "3g", 0.3038, 0, 0.5], ["Sc", "1a", 0, 0, 0]], "relaxed_in": "r²SCAN", "before_relaxation": {"source": "a calculated one from the Alexandria database", "space_group": "P-62m", "cell": {"a": 6.428, "c": 5.852}, "sites": [["La", "2c", "1/3", "2/3", 0], ["La", "3g", 0.3137, 0, 0.5], ["Sc", "1a", 0, 0, 0]]}}, "notes_on_the_results": {"notes": ["Another structure of this formula, one from Alexandria in space group Cmmm, lies 13 meV per atom below the crystal. That structure has a formation energy of 0.035 eV per atom and 35.6 Å³ per atom, and is listed with 6 atoms in its primitive cell. On its own mesh of k-points, that structure's gap is zero in r²SCAN.", "DFT often gives a metal weak moments that the real one lacks, so this one's may not be real."]}, "run_times": {"relaxation_and_ground_state": ["The learned potential PET-MAD, first guess at the structure, which DFT may not use (6 atoms): 19 s on 4 vCPUs (AMD EPYC).", "r²SCAN single point, 9 runs: from 8 s (6 atoms, 6×6×6 k-mesh, light settings) to 2.4 min (6 atoms, 6×6×6 k-mesh, spin-polarised, light settings) on 4 vCPUs (Intel Xeon), summing to 11 min.", "r²SCAN single point, 2 runs (12 atoms, 108 k-points, spin-polarised, light settings): 46 to 50 s each on 16 vCPUs (Intel Xeon).", "r²SCAN relaxation, 2 runs (6 atoms, 252 k-points, 5 steps): 27 to 46 s each on 4 vCPUs (Intel Xeon).", "r²SCAN relaxation, 4 runs: from 11 s (6 atoms, 576 k-points, 5 steps) to 83 s (12 atoms, 320 k-points, spin-polarised, 4 steps) on 16 vCPUs, summing to 3.3 min.", "r²SCAN single point with band energies (12 atoms, 320 k-points, bands at 64 k-points, spin-polarised): 2.2 min on 16 vCPUs (Intel Xeon).", "Together these used 2.7 vCPU-hours."]}}